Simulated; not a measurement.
{"formula": "Rh2O3", "space_group": "R-3c", "property": "relaxed structure and ground state", "method": {"name": "PBE", "program": "dft", "in_general": "The crystal is relaxed with density functional theory in a plane-wave PAW code, using PBE, a GGA functional, with spin. DFT starts from a learned potential's guess (PET-MAD or PET-OMat) where that lies near the starting structure, and from the starting structure too where the guess goes far. A few collinear magnetic orders are tried wherever a moment survives, and the relaxation keeps the starting symmetry unless such an order lowers it. All this is at 0 K, for perfectly ordered crystals, without zero-point energy, spin–orbit coupling, a Hubbard U or long-range dispersion forces."}, "structure": {"cell": {"a": 5.175, "c": 14.023}, "sites": [["Rh", "12c", 0, 0, 0.1508], ["O", "18e", 0.2997, 0, 0.25]], "relaxed_in": "PBE", "starting_structure": "a calculated one from the Materials Project", "before_relaxation": {"space_group": "R-3c", "cell": {"a": 5.143, "c": 13.887}, "sites": [["Rh", "12c", 0, 0, 0.1508], ["O", "18e", 0.2999, 0, 0.25]]}}, "values": {"volume_Å3_per_atom": 10.84, "density_g_per_cm3": 7.77, "formation_energy_eV_per_atom": -0.666, "band_gap_eV": 0.58, "least_direct_gap_eV": 0.83, "magnetic_order": "none"}, "notes_on_the_results": {"notes": ["Relaxed Rh₂O₃: space group R-3c, 10 atoms in the primitive cell, 10.84 Å³ per atom, 7.77 g/cm³", "Neighbours: Rh has 6 O (3 at 2.05 and 3 at 2.08 Å) [RhO₆ octahedron, angles 80 to 100°]. O has 4 Rh (2 at 2.05 and 2 at 2.08 Å). The shortest Rh–Rh distance is 2.78 Å.", "Formation energy: −0.666 eV per atom, from fcc Rh (space group Fm-3m) and O₂ molecules.", "Magnetism: no moments survive from a start with parallel spins.", "Band gap (PBE): 0.58 eV, indirect, from Γ to the zone-boundary point k = (0, 0.5, 1). The least direct gap is 0.83 eV, at a point near k = (0, 0.18, 0.18). Here k is in the reciprocal axes of the conventional cell."]}, "run_times": {"this_calculation": ["PBE single point, 3 runs (10 atoms): from 4 s (7×7×7 k-mesh) to 6 s (8×8×8 k-mesh) on 4 vCPUs (AMD EPYC), summing to 15 s.", "PBE relaxation (10 atoms, 6×6×6 k-mesh, 6 steps): 7 s on 4 vCPUs (AMD EPYC).", "PBE single point with band energies, 2 runs (10 atoms, 6×6×6 k-mesh): 5 s (bands at 27 k-points) and 8 s (bands at 163 k-points) on 4 vCPUs (AMD EPYC).", "Together these used 2.3 vCPU-minutes."]}}